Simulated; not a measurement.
{"formula": "FeSb2O4", "space_group": "P4_2/mbc", "property": "dielectric response", "method": {"name": "r²SCAN+U (U = 2.5 eV on Fe) finite displacements for the vibrations and the Born charges, by forces and Berry phases, and HSE06 perturbation theory for the electronic permittivity, at 0 K, in its magnetic order", "program": "dft", "known_error": "In our tests of this method on magnetic insulators in which HSE06 gave a value, most of them with a U, the electronic permittivity was typically 5% from the measured one (12 crystals, whose mean errors reached 10%), and the static one typically 7% (15, many measured at room temperature, whose mean errors reached 21%)."}, "notes": ["The indices and the reflectance, at normal incidence, hold well below the gap and above the vibrations, and the polarisability is by Clausius and Mossotti's relation. A single permittivity is a mean over directions, and the single index and the reflectance follow from the mean electronic permittivity. The principal indices are listed lowest first, and the birefringence is their spread.", "Tensors have x along a and y in the plane of a and b, and a Born tensor is that of the atom at its site's listed position, with a row for each direction of the field. An element's sites are numbered in the structure's order.", "The listed frequencies are harmonic, at Γ and transverse, with each degenerate set given once, and a negative one is imaginary. Stability away from Γ wasn't calculated.", "The values leave out spin–orbit coupling.", "The remaining notes are on the crystal's structure and ground state.", "In our tests on oxides, the gap in r²SCAN with a U missed measured ones by 0.5 eV on average, and was about as often too wide as too narrow.", "r²SCAN+U can choose the wrong magnetic order, or give one to a crystal that really has none."], "caution": "Some of these results are doubtful; see the notes after them.", "structure": {"cell": {"a": 8.694, "c": 5.916}, "sites": [["Fe", "4d", 0, 0.5, 0.25], ["Sb", "8h", 0.1661, 0.1768, 0], ["O", "8g", 0.1793, 0.6793, 0.25], ["O", "8h", 0.1398, 0.3987, 0]], "relaxed_in": "r²SCAN+U (U = 2.5 eV on Fe)", "starting_structure": "a measured one from the Crystallography Open Database"}, "values": {"static_permittivity": null, "electronic_permittivity": 4.35, "ionic_permittivity": null, "refractive_index": 2.09, "principal_refractive_indices": [2.061, 2.061, 2.133], "birefringence": 0.071, "reflectance_below_the_gap": 0.124, "electronic_polarisability_Å3_per_formula_unit": 14.1, "static_permittivity_tensor": null, "electronic_permittivity_tensor": [[4.25, 0, 0], [0, 4.25, 0], [0, 0, 4.55]], "born_charges_e": [{"site": "Fe", "mean": 2.4, "tensor": [[2.41, -0.22, 0], [-0.22, 2.41, 0], [0, 0, 2.38]]}, {"site": "Sb", "mean": 3.06, "tensor": [[2.56, -0.58, 0], [-0.57, 3.11, 0], [0, 0, 3.5]]}, {"site": "O1", "mean": -2.14, "tensor": [[-1.75, -0.15, 0.47], [-0.15, -1.75, -0.47], [1.09, -1.09, -2.9]]}, {"site": "O2", "mean": -2.12, "tensor": [[-1.43, 0.58, 0], [0.04, -3.15, 0], [0, 0, -1.79]]}], "infrared_active_frequencies_cm-1": [79, 84, 91, 135, 144, 170, 222, 248, 309, 319, 344, 463, 563, 565, 625, 695], "permittivity_that_each_adds": null, "other_optical_frequencies_cm-1": [-77, 49, 52, 57, 75, 88, 105, 111, 121, 122, 133, 142, 161, 174, 182, 183, 187, 195, 199, 211, 233, 249, 283, 304, 311, 344, 356, 378, 384, 404, 434, 465, 467, 476, 505, 520, 561, 564, 594, 616, 665, 689, 706, 731], "highest_polar_longitudinal_frequency_cm-1": 713}, "measured": ["The measured highest Raman-active phonon that isn't an LO mode is 709 cm⁻¹, by polarised Raman scattering, on a natural single crystal (Bahfenne et al., American Mineralogist, 2011).", "A measured frequency includes anharmonicity, which a harmonic one leaves out, and a mode that the measurement doesn't see can lie higher."], "ground_state": {"method": "r²SCAN+U", "program": "dft", "energy_above_hull_meV_per_atom": 0, "magnetic_order": "antiferromagnetic"}, "notes_on_the_results": {"notes": ["Perturbation theory here doesn't take r²SCAN with spin, so the electronic permittivity is HSE06's, on the same structure. The field's k-mesh was a little too coarse. So HSE06's response is corrected by half of the change that PBEsol+U shows from that mesh to a converged one, since HSE06's electronic permittivity changed by about that share in our tests. Uncorrected, the mean electronic permittivity is 4.27.", "The static permittivity is too unsure to count as a result. A vibration at Γ is imaginary, at 77i cm⁻¹, so in r²SCAN+U the crystal would distort, unless zero-point motion or heat holds it. The ions' response holds only at a minimum. Moving the atoms along the vibration at 77i cm⁻¹ would lower the space group to C2/c or P2_1/c, or further, depending on how its components are combined. As calculated, the static permittivity would be 8.54 in the plane of a and b and 11.9 along c, with a mean of 9.65.", "The lowest optical vibration's kinetic energy is 93% O, and the highest one's 93% O.", "By site, the lowest vibration's kinetic energy is 58% O2 and 36% O1.", "The structure's symmetry forbids piezoelectricity.", "For comparison, the crystal was relaxed again and calculated wholly in PBEsol, with a U of 3.5 eV on Fe. Its volume there is 1.9% smaller. Its gap on the k-mesh is then 1.47 eV. That gives a mean electronic permittivity of 5.25 and no firm static one, with the lowest vibration at 58i cm⁻¹. That relaxation, and any run in PBEsol with phonons or Berry phases, count in this record's times, but not in its values."]}, "run_times": {"this_property": ["r²SCAN+U finite-difference Γ-point phonons with their ground state (28 atoms, 45 k-points, spin-polarised): 29 min on 16 vCPUs (AMD EPYC).", "r²SCAN+U single point with Berry-phase polarisation, 14 runs (28 atoms, 80 k-points, spin-polarised): 3.4 to 8.5 min each on 16 vCPUs, summing to 85 min.", "HSE06 single point (28 atoms, 8 k-points, spin-polarised): 4.2 min on 16 vCPUs (Intel Xeon).", "HSE06 DFPT permittivity and Born charges with their ground state (28 atoms, 8 k-points, spin-polarised): 33 min on 32 vCPUs (Intel Xeon).", "PBEsol+U single point, 4 runs (28 atoms, spin-polarised): from 20 s (24 k-points) to 62 s (90 k-points) on 4 vCPUs, summing to 2.6 min.", "PBEsol+U search for the lowest filling of the orbitals (28 atoms, 8 k-points, spin-polarised, light settings): 49 s on 4 vCPUs (AMD EPYC).", "PBEsol+U single point with band energies, 4 runs (28 atoms, 90 k-points, spin-polarised): from 27 s (bands at 5 k-points) to 58 s (bands at 58 k-points) on 16 vCPUs, summing to 2.9 min.", "PBEsol+U DFPT permittivity and Born charges with their ground state, 2 runs (28 atoms, spin-polarised): 2.5 min (8 k-points) and 4.8 min (45 k-points, 96-point k-mesh for the field's response in a reduced basis) on 16 vCPUs.", "PBEsol+U relaxation (28 atoms, 24 k-points, spin-polarised, 6 steps): 26 s on 16 vCPUs (Intel Xeon).", "PBEsol+U DFPT Γ-point phonons, permittivity and Born charges with their ground state (28 atoms, 54 k-points, 96-point k-mesh for the field's response in a reduced basis, spin-polarised): 82 min on 16 vCPUs (Intel Xeon).", "Together these used 74 vCPU-hours."]}}